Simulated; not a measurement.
{"formula": "Hg2HfCl5", "space_group": "P-1", "property": "relaxed structure and formation energy", "method": {"name": "r²SCAN+rVV10", "program": "our DFT code", "known_error": "On layered crystals in our tests, it missed measured formation enthalpies by 0.08 eV per atom and volumes by 1.9% on average. Its competing phases and elements may have used any of our builds. Put on one zero, their energies agreed within 0.13 meV per atom in nine of ten, but about one magnetic run in fifty ended in another state."}, "notes": ["The values with spin–orbit coupling rest on a further run, with no atom moved. All the others leave it out. In our tests on six compounds, our DFT code and VASP differed by 0.01 eV per atom on average in the coupling's effect on the formation energy.", "The hull is built from a list of measured and predicted phases of these elements, in the same method. Most of those were relaxed by a learned potential and then loosely by DFT, which in a few left the potential's cell as it was.", "In our tests the cohesive energies of 22 transition metals missed by 0.4 eV per atom on average, and a compound carries its elements' errors in proportion.", "The states at the Fermi level are averaged over about 0.1 eV.", "A label such as Cl1 counts that element's sites, in the structure's order.", "The formation energy is relative to solid Hg, hcp Hf and Cl₂ molecules.", "Our list of phases has no other structure of this formula, so none was compared."], "structure": {"cell": {"a": 5.072, "b": 6.236, "c": 8.254, "alpha": 97.87, "beta": 104.19, "gamma": 113.93}, "sites": [["Hg", "2i", 0.255, 0.4768, 0.5473], ["Hf", "1a", 0, 0, 0], ["Cl", "1d", 0.5, 0, 0], ["Cl", "2i", 0.0895, 0.9427, 0.2907], ["Cl", "2i", 0.266, 0.4334, 0.1244]], "relaxed_in": "r²SCAN+rVV10", "before_relaxation": {"source": "a calculated one from the Alexandria database", "space_group": "P1", "cell": {"a": 5.204, "b": 7.282, "c": 8.555, "alpha": 104.76, "beta": 95.82, "gamma": 109.28}, "sites": [["Hg", "1a", 0, 0, 0], ["Hg", "1a", 0.4328, 0.8947, 0.8984], ["Hf", "1a", 0.152, 0.4464, 0.4484], ["Cl", "1a", 0.0198, 0.0785, 0.3557], ["Cl", "1a", 0.1609, 0.4511, 0.1657], ["Cl", "1a", 0.2475, 0.4422, 0.7316], ["Cl", "1a", 0.3935, 0.8143, 0.5416], ["Cl", "1a", 0.6944, 0.4468, 0.4485]]}}, "values": {"formation_energy_eV_per_atom": -1.472, "energy_above_hull_meV_per_atom": 82, "cohesive_energy_eV_per_atom": 3.31, "band_gap_eV": 0.0, "states_at_fermi_level_per_eV_per_atom": 0.06, "unenhanced_sommerfeld_coefficient_mJ_per_K2_per_mol_of_atoms": 0.15, "density_g_per_cm3": 5.64, "volume_Å3_per_atom": 27.87, "magnetic_order": "none", "formation_energy_with_spin_orbit_eV_per_atom": -1.462, "band_gap_with_spin_orbit_eV": 0.0, "states_at_fermi_level_with_spin_orbit_per_eV_per_atom": 0.06, "dimensions_of_bonding": 2, "is_polar": false, "nearest_neighbours_Å": {"Hf–Cl": 2.4, "Hg–Hg": 2.66}, "neighbours": {"Hg": "2 Hg at 2.66 and 2.70 Å and 2 Cl at 2.97 and 3.17 Å [1 more Cl at 3.35 Å]", "Hf": "6 Cl (2 at 2.40, 2 at 2.43 and 2 at 2.54 Å) [HfCl₆ octahedron]", "Cl1": "2 Hf at 2.54 Å (180° apart)", "Cl2": "1 Hf at 2.43 Å and 1 Hg at 3.17 Å (Hf–Cl–Hg 134°)", "Cl3": "1 Hf at 2.40 Å and 1 Hg at 2.97 Å (Hf–Cl–Hg 106°)"}, "lowest_mixture_of_other_formulas": [{"formula": "Hg3HfCl6", "space_group": "C2/m", "share_of_atoms": 0.625, "formation_energy_eV_per_atom": -1.403, "structure_is_from": "our own calculations"}, {"formula": "HfCl4", "space_group": "P2/c", "share_of_atoms": 0.312, "formation_energy_eV_per_atom": -2.168, "structure_is_from": "the Materials Project"}, {"formula": "Hg", "share_of_atoms": 0.062}], "energy_above_that_mixture_meV_per_atom": 82}, "notes_on_the_results": {"notes": ["DFT reaches this structure both by itself and after a learned potential has taken the relaxation's first steps. No distortion of lower symmetry was looked for, except any that an order of spins or orbitals brings, so the crystal may be unstable against one.", "The crystal's relaxation began in space group P1 with 8 atoms in the primitive cell, and ended within 0.03 Å of the higher symmetry of space group P-1.", "Through its 6 Cl, Hf shares corners with 2 Hf (Hf–Cl–Hf 180°). That count leaves out Hg.", "The strongest bonds, judged by their lengths, form layers, and the shortest contact between those is Hg–Cl at 3.17 Å.", "No lower state came from starting with parallel or opposed spins."]}, "run_times": {"relaxation_and_ground_state": ["The learned potential PET-MAD, first guess at the structure, which DFT may not use (8 atoms): 16 s on 4 vCPUs (AMD EPYC).", "Our DFT code, r²SCAN+rVV10 single point, 5 runs (8 atoms): from 21 s (90 k-points, light settings) to 39 s (48 k-points, spin-polarised) on 4 vCPUs (Intel Xeon), summing to 2.1 min.", "Our DFT code, r²SCAN+rVV10 single point, 8 runs (spin-polarised): from 8 s (8 atoms, 90 k-points, light settings) to 22 s (16 atoms, 50 k-points, light settings) on 16 vCPUs (Intel Xeon), summing to 1.9 min.", "Our DFT code, r²SCAN+rVV10 relaxation, 6 runs (8 atoms): from 13 s (80 k-points, 4 steps) to 2.2 min (168 k-points, 19 steps) on 16 vCPUs (Intel Xeon), summing to 6.1 min.", "Our DFT code, r²SCAN+rVV10 single point with band energies (8 atoms, 224 k-points, bands at 557 k-points): 34 s on 16 vCPUs (Intel Xeon).", "Our DFT code, r²SCAN+rVV10 single point with density of states (8 atoms, 90 k-points, 720-point k-mesh for the density of states): 24 s on 16 vCPUs (Intel Xeon).", "Our DFT code, r²SCAN+rVV10+SOC single point with density of states (8 atoms, 90 k-points, 720-point k-mesh for the density of states): 73 s on 16 vCPUs (Intel Xeon).", "Together these used 2.9 vCPU-hours."]}}